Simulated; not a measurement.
{"film": "TiAl", "face": "γ-TiAl(110)", "precursor": "Ti(C6H6)2", "co_reactants": ["Al(CH3CH(CH2)CH3)3"], "abbreviations": {"CH3CH(CH2)CH3": "isobutyl, C4H9", "C6H6": "benzene, C6H6"}, "about": "A calculated cycle of thermal atomic layer deposition (ALD), in growth on one face of the film itself, so it says nothing of nucleation on another material. Its values are calculated, and use a measurement only where they say so. The precursor and the process may never have been tried, and volatility wasn't calculated. * marks an adsorbed species, (g) a gas and (s) a solid. Formulas show which atoms are joined, and no multiple bonds.", "caveat": "In rev-vdW-DF2's tests of this slab with Cl, CO and an adatom, a finer k-mesh than the energies' moved an energy of adsorption by up to 0.02 eV (1.3%), a wider cell (where the site was the same) by 0.02 eV (1.4%), and more held layers by 0.09 eV (6.0%), where the percentages are of those energies' mean size. The film is taken to be this form of the crystal, though it may grow in another, or be amorphous. The clean slab has no moment in rev-vdW-DF2, but r²SCAN+rVV10 has a magnetic state that is 5 meV an atom lower, which isn't used.", "series": ["Thermal ALD on γ-TiAl(110) with Al(CH3CH(CH2)CH3)3, in which the metal's precursor changes", "Thermal ALD on γ-TiAl(110) from Ti(C6H6)2, in which the co-reactant changes", "Thermal ALD from Ti(C6H6)2 and Al(CH3CH(CH2)CH3)3, in which the film or its face changes"], "conditions": "Ti(C6H6)2 at 10 Pa for 2 s, then Al(CH3CH(CH2)CH3)3 at 100 Pa for 10 s, each followed by 5 s in vacuum.", "method": {"slab": "The slab was cut from the crystal at rev-vdW-DF2's lattice (a = 2.808, c = 4.064 Å), and is 8.4 Å thick, with its lowest 57% of atoms held and Al outermost. Its indices are those of the usual four-atom cell, whose a is √2 times that one. In rev-vdW-DF2 it had the lowest surface energy, by only 1 to 3%, of 8 endings of 5 low-index faces that aren't polar, each in its smallest cell, at chemical potentials midway between those of the film's equilibria with its two neighbouring solids.", "dft": "Plane-wave PAW DFT in our DFT code. Each adsorbed fragment and each step was calculated alone on a slab about 11 to 14 Å wide. Learned potentials proposed poses and paths, and rev-vdW-DF2 gave the structures and the adsorbates' harmonic vibrations. r²SCAN+rVV10, optB88-vdW and RPBE are single points on those. optB88-vdW is close kin to rev-vdW-DF2, so their agreement shows little. RPBE has no dispersion, and can leave a molecule unbound on those structures, which acts as a false barrier to its landing, so its kinetics means little for bulky precursors. r²SCAN+rVV10 would make this slab a magnet, so for states with a moment it ran without spin, and rev-vdW-DF2's change with spin was added. ", "network": "The steps were listed by rule: the loss of each ligand, the scissions of small fragments, chosen transfers of H and of ligands, and the ways to volatile products. A step outside that list may be faster. A metal complex or silane that any of our cycles doses is taken only in the pose in which it lands, even where a step makes it on the face. Some have a form that is lower by 0.2 to about 2 eV, so such a step can be far too slow. A larger ligand breaks down only by the one or two routes that a rough search with the learned potential PET-MAD found easiest, and takes H in one order. That choice matters: for one Ru precursor, adding other cycles' carbon fragments cut the growth 7 to 600 times, and the precursor's own deposition thousands of times. The co-reactant by itself runs on all this cycle's steps, which depend on the precursor's ligands, so its own deposit, and whether growth counts as self-limited, can differ greatly between cycles on one face.", "rates": "Harmonic transition-state theory, on the adsorbates' own modes less a saddle's lowest, with those under 50 cm⁻¹ raised to that, and ideal gases with their full entropy. There's no tunnelling, and equivalent paths count once. Diffusion and a molecule's landing in its adsorbed state are assumed to have no barrier. An atom joins or leaves a solid, with no barrier, as a bare adatom. On a flat face a lone one usually lies well above the solid, so the last ligand may leave more easily at a real step or island. A metal atom can also do so with one of the face's O, as at a kink, and in a further run with one halogen. Either can give etching, which may or may not be real. Where DFT's layers of a compound film's own elements, or of Al or Zn, gather into islands, atoms also pass straight between those and the solids, which can speed etching as well as growth, though a step's values are a lone adatom's. Other atoms first have to leave theirs.", "simulation": "Our own mean-field rate equations, with 15 sites a nm² and nothing fitted to measurements, ran from the clean face for up to 100 cycles. Residues can go on building up for thousands, so even a growth that isn't marked as still changing may later fall, or stop. By-products never return, one with a metal, Si or B but no C or H leaves no faster than its vapour pressure in that functional allows (where it isn't also a reactant, and the calculated solids and 100 Pa of O2 can make it up; RPBE's is often many powers of ten above the others', and can give false etching), and the face keeps its structure. In a cycle, residues stay on top and block the face, and a solid that their chemical potentials favour is only noted. The precursor was also run by itself, on the steps that all its cycles on this face share, and once more with its metal's carbides, nitrides, oxides and phosphides free to grow and one atomic layer of the film within reach. Any carbon of its own can also become graphite, with no barrier, in a third such run, and in no other. In those three its own O, and its N except on a nitride, are crowded as its other fragments are. No other solid has a surface of its own, so the model can miss the growth of an oxide that ends a real window. The cycles ended sooner only where they repeated exactly, or were very slow to integrate. Any others are marked as still changing if their deposit varied by over 5% plus 0.005 atoms a nm² in the last 30, unless they swing. A swing's mean can depend on the time steps. The metal and each calculated compound of the film's two elements can grow, with no barrier to nucleation or to mixing, though a bare metal atom reaches a compound only through its pure solid, and one atomic layer of the earlier film can react in each cycle, or in the whole of a reactant's run by itself. Many windows rest on that depth. Bare foreign adatoms that are under 1e-20 a site name no solid, unless the face also holds islands of them, or bare carbon chains.", "crowding": "A fragment's binding weakens as in DFT's layers of it, or of one with the same two or more atoms other than H, and steeply beyond the densest, which a small cell can make too sharp for a large ligand. Any other, and NH3, is raised by the layer's spreading pressure times its van der Waals footprint, and if it's volatile by at most its binding. Any attraction in DFT's layers is left out, unless single atoms gather into islands. A gas with a calculated vapour pressure counts as volatile above 1e-4 Pa, a sharp switch that can itself start or stop the growth. Only this cycle's own layers lend their curves, so another cycle on this face may crowd the same fragment differently. A molecule that may lie on top of the layer takes almost no room, so one that evaporates slowly can pile up past a layer. A metal complex's saddle is raised as its reactants are, and any other by the mean of its two sides. There are no hydrogen bonds between unlike species, so NH3 and H2O are hindered too much. In 5678 of our rev-vdW-DF2 calculations of a fragment or a saddle in a layer of another, made after this rule was chosen, the mean rise was 0.52 eV, and 0.80 eV by this rule, whose mean error was 0.50 eV (77% of the rises' mean size). 40% of those layers were of O, CO, Cl or F, and 75% on pure metals. A full layer can jam, since a step's products need their whole size in it, which can give a false lack of growth. Growth can be very sensitive to those sizes: making one residue 7% smaller cut one cycle's a hundredfold, and giving fragments that differ only in H their own sizes, in place of one, moved some onsets by over 200 K, in several functionals alike. The model also assumes that H crowds only H, that bare metal atoms crowd only each other, that a co-reactant's own O, N, halogen, Si, B, Al or Zn species crowd only each other (but for O beside a halide or oxide precursor), and that all the rest crowd each other. In DFT's layers those groups do crowd each other. The assumption stands in for a real layer's defects and for reactions on top of it, so the groups' amounts can add up to more than a real face holds. One further run has a single group. Where a layer was calculated in two cells, and its lone fragment binds more strongly in the wider one than in the narrower, that gain is left out, as is any smaller repulsion."}, "checks_against_measurements": ["This model missed our pass mark against published processes (70% of each outcome right, and temperatures within 50 K, better than guessing their median and 75% in order). So did an earlier version, whose cases guided its changes. It ran at its own doses, on flat faces, and is fitted to no case, but wasn't built blind to any. Growth counted, self-limited or not, at any temperature that the paper tried, unless one foreign solid stayed favoured. The figures are rev-vdW-DF2's. Its new cases are too few for a pass. Of 6 processes that grew the metal, it grew it in 3, but all of those are just old cases with one more dose. In 6 that grew an oxide or a nitride, it grew no metal, but nothing else either. For 7 precursors, its temperatures of decomposition were a mean 219 K from the published ones (42% of the absolute temperature; +162 K with its sign), or 120 K (23%; +40 K) if their carbon can become graphite, against 85 K for guessing their median. Many of the published ones are only upper bounds, and one is disputed. On the old cases, which are no test of the changes, it grew the metal in 19 of the 24 that did (RPBE in 4, and rev-vdW-DF2 in 2 if every adsorbate crowds every other), and wrongly in 3 of the 11 that didn't. It was off by 78 K (16%; +58 K) in 18 lowest reported temperatures of growth, against 47 K for guessing, and by 267 K (50%; +255 K) in 8 of decomposition, or 126 K (24%; +37 K) with graphite, against 86 K. Temperatures outside 50 to 650 °C count as those ends, and without graphite 9 of the 15 precursors didn't decompose below 650 °C. Most of the processes that grew the metal burn the ligands of Ru, Rh or Ir, and none confirms the model's growth from a chloride, or of a silicide or an aluminide.", "Against the tabulated enthalpies of 26 whole reactions of 12 precursors (halides, carbonyls and RuO₄), for each molecule of precursor, the mean absolute error was 1.57 eV (47% of the mean size) in rev-vdW-DF2, 1.59 (47%) in r²SCAN+rVV10, 1.94 (57%) in optB88-vdW and 1.76 (52%) in RPBE. Every one was too far uphill in every method, so the methods' spread doesn't show this error. VASP repeated three of them in all but RPBE, and was a further 0.05 to 0.36 eV uphill (2% to 13% of the error). In rev-vdW-DF2, 93 differences between them of over 0.3 eV (5.1 on average) were 15% off, and 95% had the right sign. So rev-vdW-DF2 missed our pass mark (0.5 eV and 15%). For 3 that burn two precursors' ligands, the mean absolute error was 5.53 eV (8.9% of the mean size) in rev-vdW-DF2, 4.46 (7.1%) in r²SCAN+rVV10, 5.67 (9.1%) in optB88-vdW and 4.88 (7.8%) in RPBE. So rev-vdW-DF2 missed our pass mark (the same).", "Against 15 barriers of small molecules on Ru, Rh, Ir and NiAl, derived from measurements (three are those of functionals that match molecular beams, one of them RPBE), the mean absolute error was 0.41 eV (46% of the mean size) in rev-vdW-DF2, 0.50 (55%) in r²SCAN+rVV10, 0.35 (39%) in optB88-vdW and 0.16 (18%) in RPBE. On average rev-vdW-DF2 put the 7 from the gas 0.56 eV (77%) too low, the 5 splittings on the surface 0.29 eV (31%) too low and the 3 recombinations 0.28 eV (22%) too high. In rev-vdW-DF2, 29 differences between them of over 0.2 eV (0.87 on average) were 58% off, and 86% had the right sign. So rev-vdW-DF2 missed our pass mark (0.2 eV and 25%, with differences under 50% off and 85% right in sign). RPBE met it. Trends between faces are barely tested. No measured case had a halogen, a precursor or a large ligand, or was on Mo or a silicide.", "Against 9 binding energies of H, O and small molecules on Ru, Rh and Ir, derived from measurements, the mean absolute error was 0.33 eV (29% of the mean size) in rev-vdW-DF2, 0.49 (43%) in r²SCAN+rVV10, 0.33 (29%) in optB88-vdW and 0.29 (25%) in RPBE. In rev-vdW-DF2, all of them were too strong. RPBE's error is mostly that of NH₃ and two alkanes, which it binds too weakly or not at all. In rev-vdW-DF2, 7 differences between them of over 0.2 eV (0.61 on average) were 25% off, and 100% had the right sign. So rev-vdW-DF2 missed our pass mark (0.2 eV and 25%, with differences under 50% off and 85% right in sign). Trends between faces are barely tested. No measured case had a halogen, a precursor or a large ligand, or was on Mo or a compound."], "this_network": {"fragments": 68, "steps": {"with a saddle": 82, "with no saddle on their lowest proposed path": 2}, "layers": 10}, "how_steps_are_given": "Each functional's list is the reaction energy and the barrier (electronic, in eV), and log10 of the rate constant per second at 200, 300 and 400 °C. All are for the bare face, and count from reactants that lie apart, so crowding changes them. A rate is the constant times each reactant's coverage, and a landing's is for one site at its dose's pressure. The bonds and the prefactor are rev-vdW-DF2's, and the prefactor goes with the electronic barrier at 300 °C. The lists of fastest steps rank only scissions, chosen transfers and desorption, and not additions or most other reverse steps, which may be faster.", "cycle": {"simulation": "rev-vdW-DF2's at 400 °C", "outcome": "no growth of TiAl, with solid TiC favoured", "route": "A closed route for one unit of film, which doesn't run at any useful rate. It's pieced together from the commonest steps in any of that simulation's cycles, with a preference for taking up a co-reactant and for ordinary by-products.", "net": {"reaction": "Al(CH3CH(CH2)CH3)3(g) + Ti(C6H6)2(g) → TiAl(s) + 21/8 CH3C(CH2)CH3(g) + 9/2 CH3CCH(g)", "electronic energy, and free energy at 200, 300 and 400 °C with each gas at 1 bar, in eV": {"rev-vdW-DF2": [9.16, 4.21, 3.27, 2.34], "r²SCAN+rVV10": [9.61, 4.66, 3.72, 2.79], "optB88-vdW": [9.11, 4.16, 3.22, 2.29], "RPBE": [7.11, 2.16, 1.22, 0.29]}, "agreement": "The functionals agree on the sign at 300 °C, where they differ by up to 2.50 eV, or 87% of its mean size.", "by_other_methods": {"about": "Enthalpy at 298 K, partly from measurement. The gases and the solid's free atoms are in each method, in Gaussians, with rev-vdW-DF2's vibrations. The atoms condense by their elements' measured enthalpies of sublimation (CRC Handbook, 2000), and a compound forms from its elements in rev-vdW-DF2. It has no spin–orbit coupling, whose lowering of a heavy atom would put deposition further downhill. No rate or simulation uses it. Against the tabulated enthalpies of 12 reductions of gaseous halides and oxides by H₂, the mean absolute error was 0.46 eV (20% of the mean size) in ωB97M-V, 0.55 (23%) in ωB97M(2) and 0.35 (15%) in CCSD(T). So ωB97M-V missed our pass mark (0.5 eV and 15%). On the 26 reactions by which the slabs' methods were checked, the mean absolute error was 0.72 eV (21% of the mean size) in ωB97M-V, 0.85 (25%) in ωB97M(2) and 0.32 (9.4%) in CCSD(T). On the 3 that burn ligands, the mean absolute error was 1.68 eV (2.7% of the mean size) in ωB97M-V, 1.68 (2.7%) in ωB97M(2) and 0.32 (2.1%) in CCSD(T) (on the 1 that gave a value). No scored case had Rh or Ir.", "enthalpy_at_25_°C_eV": {"CCSD(T)": 8.26, "ωB97M-V": 7.62, "ωB97M(2)": 8.31}}}, "doses": [{"dose": "Ti(C6H6)2", "sum": "TiAl2(s) + Ti(C6H6)2(g) + 10 C* → 2 TiAl(s) + 2 CCHCHCHC* + 3 CCHCHC*", "steps": [{"step": "Ti(C6H6)2(g) → Ti(C6H6)2*", "rev-vdW-DF2": [-0.73, 0.0, 3.8, 3.7, 3.7], "r²SCAN+rVV10": [-0.75, 0.0, 3.8, 3.7, 3.7], "optB88-vdW": [-0.83, 0.0, 3.8, 3.7, 3.7], "RPBE": [0.14, 0.14, -2.1, -1.6, -1.2]}, {"step": "Ti(C6H6)2* → Ti(cyclo[CCHCHCHCHCH])(C6H6)* + H*", "rev-vdW-DF2": [-1.11, 0.73, 5.7, 6.8, 7.6], "r²SCAN+rVV10": [-1.24, 0.74, 5.6, 6.7, 7.5], "optB88-vdW": [-1.12, 0.73, 5.7, 6.8, 7.6], "RPBE": [-0.65, 0.86, 4.3, 5.7, 6.6], "bonds_at_the_saddle": "C–H 1.53 Å", "log10_prefactor": 13.2}, {"step": "Ti(cyclo[CCHCHCHCHCH])(C6H6)* → Ti(C6H6)* + cyclo[CCHCHCHCHCH]*", "rev-vdW-DF2": [-0.19, 0.16, 11.0, 11.3, 11.5], "r²SCAN+rVV10": [-0.13, 0.22, 10.4, 10.8, 11.1], "optB88-vdW": [-0.17, 0.16, 11.0, 11.3, 11.5], "RPBE": [-0.4, 0.11, 11.5, 11.7, 11.9], "bonds_at_the_saddle": "Ti–C 3.30 Å", "log10_prefactor": 12.7}, {"step": "Ti(C6H6)* → Ti(cyclo[CCHCHCHCHCH])* + H*", "rev-vdW-DF2": [0.39, 1.83, -5.1, -2.0, 0.2], "r²SCAN+rVV10": [0.37, 1.9, -5.8, -2.6, -0.3], "optB88-vdW": [0.38, 1.87, -5.5, -2.4, -0.1], "RPBE": [0.55, 1.97, -6.6, -3.2, -0.8], "bonds_at_the_saddle": "C–H 1.71 Å", "log10_prefactor": 14.1}, {"step": "Ti(cyclo[CCHCHCHCHCH])* → Ti* + cyclo[CCHCHCHCHCH]*", "note": "Its lowest proposed path had no saddle. Any further barrier is the height of a pose on that path over the lowest one.", "rev-vdW-DF2": [1.77, 1.77, -4.7, -1.3, 1.1], "r²SCAN+rVV10": [1.97, 1.97, -6.9, -3.1, -0.4], "optB88-vdW": [1.68, 1.68, -3.8, -0.6, 1.7], "RPBE": [1.46, 1.46, -1.4, 1.4, 3.4], "log10_prefactor": 14.2}, {"step": "cyclo[CCHCHCHCHCH]* → CHCHCHCHCHC*", "times": "2", "rev-vdW-DF2": [-0.39, 0.57, 7.2, 8.0, 8.5], "r²SCAN+rVV10": [-0.48, 0.56, 7.4, 8.1, 8.6], "optB88-vdW": [-0.28, 0.74, 5.4, 6.5, 7.2], "RPBE": [0.43, 1.39, -1.6, 0.7, 2.3], "bonds_at_the_saddle": "C–C 1.99 Å", "log10_prefactor": 13.0}, {"step": "CHCHCHCHCHC* → CHCHCHCHC* + CH*", "times": "2", "rev-vdW-DF2": [-0.81, 0.62, 6.7, 7.8, 8.6], "r²SCAN+rVV10": [-0.91, 0.64, 6.5, 7.6, 8.4], "optB88-vdW": [-0.81, 0.61, 6.8, 7.9, 8.7], "RPBE": [-0.74, 0.72, 5.7, 6.9, 7.9], "bonds_at_the_saddle": "C–C 2.16 Å", "log10_prefactor": 13.3}, {"step": "CHCHCHCHC* → CCHCHCHC* + H*", "times": "2", "rev-vdW-DF2": [-0.49, 0.34, 10.6, 11.0, 11.3], "r²SCAN+rVV10": [-0.54, 0.34, 10.5, 11.0, 11.3], "optB88-vdW": [-0.51, 0.36, 10.3, 10.8, 11.1], "RPBE": [-0.41, 0.38, 10.1, 10.7, 11.0], "bonds_at_the_saddle": "C–H 1.58 Å", "log10_prefactor": 14.0}, {"step": "TiAl2(s) → TiAl(s) + Al*", "reaction_energy_eV": {"rev-vdW-DF2": 0.72, "r²SCAN+rVV10": 0.83, "optB88-vdW": 0.69, "RPBE": 0.77}}, {"step": "C* + H* → CH*", "times": "4", "rev-vdW-DF2": [0.02, 1.19, 1.3, 3.4, 4.9], "r²SCAN+rVV10": [0.05, 1.28, 0.3, 2.6, 4.2], "optB88-vdW": [0.04, 1.23, 0.8, 3.0, 4.6], "RPBE": [-0.1, 1.15, 1.6, 3.7, 5.2], "bonds_at_the_saddle": "C–H 1.67 Å", "log10_prefactor": 13.8}, {"step": "CH* + C* → CHC*", "times": "3", "rev-vdW-DF2": [0.14, 1.03, 2.0, 3.9, 5.2], "r²SCAN+rVV10": [0.23, 1.22, 0.0, 2.3, 3.9], "optB88-vdW": [0.2, 1.05, 1.8, 3.7, 5.1], "RPBE": [0.04, 1.0, 2.4, 4.2, 5.5], "bonds_at_the_saddle": "C–C 2.08 Å", "log10_prefactor": 13.0}, {"step": "CHC* + CH* → CHCHC*", "times": "3", "rev-vdW-DF2": [0.46, 0.92, 2.9, 4.6, 5.8], "r²SCAN+rVV10": [0.55, 1.01, 1.9, 3.8, 5.1], "optB88-vdW": [0.51, 0.96, 2.4, 4.2, 5.5], "RPBE": [0.42, 0.95, 2.5, 4.3, 5.6], "bonds_at_the_saddle": "C–C 2.00 Å", "log10_prefactor": 12.7}, {"step": "CHCHC* + C* → CCHCHC*", "times": "3", "rev-vdW-DF2": [-0.48, 1.03, 1.7, 3.7, 5.1], "r²SCAN+rVV10": [-0.39, 1.15, 0.4, 2.6, 4.2], "optB88-vdW": [-0.46, 1.0, 2.1, 4.0, 5.3], "RPBE": [-0.65, 0.87, 3.5, 5.1, 6.3], "bonds_at_the_saddle": "C–C 2.21 Å", "log10_prefactor": 12.8}, {"step": "Ti* → Ti(s)", "reaction_energy_eV": {"rev-vdW-DF2": -0.58, "r²SCAN+rVV10": -0.61, "optB88-vdW": -0.57, "RPBE": -0.46}}, {"step": "Ti(s) + Al* → TiAl(s)", "reaction_energy_eV": {"rev-vdW-DF2": -1.06, "r²SCAN+rVV10": -1.22, "optB88-vdW": -1.03, "RPBE": -1.1}}]}, {"dose": "Al(CH3CH(CH2)CH3)3", "sum": "TiAl(s) + Al(CH3CH(CH2)CH3)3(g) + 2 CCHCHCHC* + 3 CCHCHC* → TiAl2(s) + 21/8 CH3C(CH2)CH3(g) + 9/2 CH3CCH(g) + 10 C*", "steps": [{"step": "Al(CH3CH(CH2)CH3)3(g) → Al(CH3CH(CH2)CH3)3*", "rev-vdW-DF2": [-1.12, 0.0, 4.8, 4.7, 4.7], "r²SCAN+rVV10": [-1.29, 0.0, 4.8, 4.7, 4.7], "optB88-vdW": [-1.18, 0.0, 4.8, 4.7, 4.7], "RPBE": [0.53, 0.53, -8.2, -7.0, -6.1]}, {"step": "Al(CH3CH(CH2)CH3)3* → Al(CH3CH(CH2)CH3)2* + CH3CH(CH2)CH3*", "rev-vdW-DF2": [-0.36, 0.03, 12.8, 12.9, 12.9], "r²SCAN+rVV10": [-0.27, 0.12, 11.9, 12.1, 12.2], "optB88-vdW": [-0.35, 0.02, 13.0, 13.0, 13.0], "RPBE": [-0.57, 0.07, 12.5, 12.6, 12.6], "bonds_at_the_saddle": "Al–C 2.56 Å", "log10_prefactor": 13.1}, {"step": "Al(CH3CH(CH2)CH3)2* → Al(CH3CH(CH2)CH3)* + CH3CH(CH2)CH3*", "note": "Its lowest proposed path had no saddle. Any further barrier is the height of a pose on that path over the lowest one.", "rev-vdW-DF2": [-0.1, 0.0, 12.6, 12.5, 12.5], "r²SCAN+rVV10": [-0.05, 0.02, 12.2, 12.3, 12.3], "optB88-vdW": [-0.12, 0.0, 12.6, 12.6, 12.6], "RPBE": [-0.38, 0.0, 13.0, 13.0, 12.9], "log10_prefactor": 12.5}, {"step": "Al(CH3CH(CH2)CH3)* → Al* + CH3CH(CH2)CH3*", "rev-vdW-DF2": [1.09, 1.23, -0.1, 2.2, 3.8], "r²SCAN+rVV10": [1.28, 1.4, -1.9, 0.7, 2.5], "optB88-vdW": [1.06, 1.24, -0.2, 2.1, 3.7], "RPBE": [1.12, 1.33, -1.2, 1.3, 3.0], "bonds_at_the_saddle": "Al–C 2.68 Å", "log10_prefactor": 13.0}, {"step": "CH3CH(CH2)CH3* → CH3C(CH2)CH3* + H*", "times": "21/8", "rev-vdW-DF2": [-0.16, 0.88, 4.7, 6.1, 7.1], "r²SCAN+rVV10": [-0.21, 0.9, 4.6, 6.0, 7.0], "optB88-vdW": [-0.12, 0.94, 4.1, 5.6, 6.7], "RPBE": [0.01, 1.19, 1.5, 3.4, 4.8], "bonds_at_the_saddle": "C–H 1.60 Å", "log10_prefactor": 13.9}, {"step": "CH3CH(CH2)CH3* → CH3CH(CH)CH3* + H*", "times": "3/8", "rev-vdW-DF2": [-0.51, 0.76, 5.9, 7.0, 7.8], "r²SCAN+rVV10": [-0.63, 0.72, 6.4, 7.4, 8.1], "optB88-vdW": [-0.39, 0.92, 4.3, 5.6, 6.6], "RPBE": [0.08, 1.32, 0.0, 2.1, 3.6], "bonds_at_the_saddle": "C–H 1.52 Å", "log10_prefactor": 13.7}, {"step": "CH3CH(CH)CH3* → CH3CH(C)CH3* + H*", "times": "3/8", "rev-vdW-DF2": [-0.43, 0.39, 10.3, 10.8, 11.2], "r²SCAN+rVV10": [-0.46, 0.41, 10.1, 10.6, 11.0], "optB88-vdW": [-0.44, 0.41, 10.1, 10.6, 11.1], "RPBE": [-0.31, 0.47, 9.4, 10.1, 10.6], "bonds_at_the_saddle": "C–H 1.64 Å", "log10_prefactor": 14.2}, {"step": "CH3C(CH2)CH3* → CH3C(CH2)CH3(g)", "times": "21/8", "rev-vdW-DF2": [0.52, 0.52, 10.9, 11.6, 12.2], "r²SCAN+rVV10": [0.56, 0.56, 10.4, 11.3, 11.9], "optB88-vdW": [0.58, 0.58, 10.3, 11.2, 11.8], "RPBE": [-0.09, 0.0, 13.0, 13.1, 13.1], "log10_prefactor": 16.2}, {"step": "CH3CH(C)CH3* → CH3C(C)CH3* + H*", "times": "3/8", "rev-vdW-DF2": [-0.03, 0.87, 5.4, 6.8, 7.8], "r²SCAN+rVV10": [0.02, 0.95, 4.5, 6.1, 7.2], "optB88-vdW": [-0.03, 0.84, 5.7, 7.1, 8.0], "RPBE": [0.08, 0.92, 4.8, 6.4, 7.4], "bonds_at_the_saddle": "C–H 1.97 Å", "log10_prefactor": 14.5}, {"step": "CCHCHCHC* → CHCHC* + CHC*", "times": "2", "rev-vdW-DF2": [0.46, 1.47, -2.6, 0.0, 1.8], "r²SCAN+rVV10": [0.4, 1.5, -3.0, -0.3, 1.6], "optB88-vdW": [0.5, 1.47, -2.6, 0.0, 1.8], "RPBE": [0.7, 1.52, -3.2, -0.5, 1.4], "bonds_at_the_saddle": "C–C 2.06 Å", "log10_prefactor": 12.9}, {"step": "CH3C(C)CH3* → CH3C(C)CH2* + H*", "times": "3/8", "rev-vdW-DF2": [-0.12, 1.14, 2.3, 4.2, 5.5], "r²SCAN+rVV10": [-0.17, 1.23, 1.4, 3.4, 4.9], "optB88-vdW": [-0.13, 1.13, 2.4, 4.2, 5.5], "RPBE": [-0.05, 1.19, 1.7, 3.7, 5.1], "bonds_at_the_saddle": "C–H 1.75 Å", "log10_prefactor": 14.2}, {"step": "CH3C(C)CH2* → CH3C(C)CH* + H*", "times": "3/8", "rev-vdW-DF2": [-0.42, 0.65, 7.3, 8.2, 8.9], "r²SCAN+rVV10": [-0.48, 0.69, 6.8, 7.9, 8.6], "optB88-vdW": [-0.41, 0.7, 6.7, 7.7, 8.5], "RPBE": [-0.23, 0.93, 4.3, 5.8, 6.8], "bonds_at_the_saddle": "C–H 1.44 Å", "log10_prefactor": 13.9}, {"step": "CH3C(C)CH* → CH3CC* + CH*", "times": "3/8", "rev-vdW-DF2": [-0.42, 0.47, 8.1, 8.9, 9.4], "r²SCAN+rVV10": [-0.48, 0.48, 8.0, 8.8, 9.3], "optB88-vdW": [-0.39, 0.52, 7.5, 8.4, 9.0], "RPBE": [-0.18, 0.76, 5.0, 6.3, 7.3], "bonds_at_the_saddle": "C–C 2.03 Å", "log10_prefactor": 13.0}, {"step": "CCHCHC* → CHCHC* + C*", "times": "3", "rev-vdW-DF2": [0.48, 1.51, -3.0, -0.3, 1.7], "r²SCAN+rVV10": [0.39, 1.54, -3.3, -0.5, 1.5], "optB88-vdW": [0.46, 1.46, -2.4, 0.2, 2.1], "RPBE": [0.65, 1.52, -3.1, -0.3, 1.6], "bonds_at_the_saddle": "C–C 2.21 Å", "log10_prefactor": 13.0}, {"step": "CHCHC* → CHC* + CH*", "times": "5", "rev-vdW-DF2": [-0.46, 0.46, 8.5, 9.3, 9.9], "r²SCAN+rVV10": [-0.55, 0.45, 8.5, 9.3, 9.9], "optB88-vdW": [-0.51, 0.45, 8.6, 9.4, 9.9], "RPBE": [-0.42, 0.53, 7.8, 8.7, 9.4], "bonds_at_the_saddle": "C–C 2.00 Å", "log10_prefactor": 13.3}, {"step": "CHC* → CH* + C*", "times": "23/8", "rev-vdW-DF2": [-0.14, 0.9, 4.2, 5.8, 6.9], "r²SCAN+rVV10": [-0.23, 0.98, 3.3, 5.0, 6.3], "optB88-vdW": [-0.2, 0.86, 4.6, 6.1, 7.2], "RPBE": [-0.04, 0.95, 3.6, 5.3, 6.5], "bonds_at_the_saddle": "C–C 2.08 Å", "log10_prefactor": 13.7}, {"step": "CH* → C* + H*", "times": "33/4", "rev-vdW-DF2": [-0.02, 1.17, 1.8, 3.8, 5.1], "r²SCAN+rVV10": [-0.05, 1.23, 1.2, 3.2, 4.7], "optB88-vdW": [-0.04, 1.19, 1.6, 3.6, 5.0], "RPBE": [0.1, 1.26, 0.8, 3.0, 4.5], "bonds_at_the_saddle": "C–H 1.67 Å", "log10_prefactor": 14.0}, {"step": "CHC* + H* → CH2C*", "times": "33/8", "rev-vdW-DF2": [0.52, 1.07, 1.6, 3.6, 5.0], "r²SCAN+rVV10": [0.59, 1.12, 1.1, 3.2, 4.7], "optB88-vdW": [0.48, 1.12, 1.0, 3.2, 4.6], "RPBE": [0.3, 1.01, 2.2, 4.1, 5.4], "bonds_at_the_saddle": "C–H 1.27 Å", "log10_prefactor": 13.0}, {"step": "CH2C* + H* → CH3C*", "times": "33/8", "rev-vdW-DF2": [0.0, 0.85, 3.7, 5.3, 6.4], "r²SCAN+rVV10": [-0.02, 0.89, 3.3, 5.0, 6.1], "optB88-vdW": [0.0, 0.93, 2.9, 4.6, 5.8], "RPBE": [-0.12, 0.89, 3.3, 5.0, 6.1], "bonds_at_the_saddle": "C–H 1.51 Å", "log10_prefactor": 12.8}, {"step": "CH3C* + C* → CH3CC*", "times": "33/8", "rev-vdW-DF2": [-0.1, 1.1, 0.7, 2.7, 4.2], "r²SCAN+rVV10": [-0.01, 1.27, -1.2, 1.2, 2.8], "optB88-vdW": [-0.05, 1.11, 0.5, 2.6, 4.0], "RPBE": [-0.2, 1.09, 0.8, 2.8, 4.2], "bonds_at_the_saddle": "C–C 2.10 Å", "log10_prefactor": 12.4}, {"step": "CH3CC* + H* → CH3CCH*", "times": "9/2", "rev-vdW-DF2": [0.33, 0.84, 4.6, 6.1, 7.2], "r²SCAN+rVV10": [0.36, 0.92, 3.7, 5.4, 6.6], "optB88-vdW": [0.33, 0.87, 4.2, 5.8, 7.0], "RPBE": [0.24, 0.79, 5.0, 6.5, 7.5], "bonds_at_the_saddle": "C–H 1.58 Å", "log10_prefactor": 13.5}, {"step": "CH3CCH* → CH3CCH(g)", "times": "9/2", "rev-vdW-DF2": [2.48, 2.48, -8.5, -4.0, -0.8], "r²SCAN+rVV10": [2.64, 2.64, -10.1, -5.3, -2.0], "optB88-vdW": [2.43, 2.43, -7.9, -3.5, -0.4], "RPBE": [1.51, 1.51, 1.9, 4.6, 6.5], "log10_prefactor": 17.9}, {"step": "TiAl(s) + Al* → TiAl2(s)", "reaction_energy_eV": {"rev-vdW-DF2": -0.72, "r²SCAN+rVV10": -0.83, "optB88-vdW": -0.69, "RPBE": -0.77}}]}]}, "competing_reactions": {"fastest_steps_of_each_reactant_and_ligand": {"Ti(C6H6)2*": [{"step": "Ti(C6H6)2* → Ti(C6H6)2(g)", "rev-vdW-DF2": [0.73, 0.73, 9.6, 10.8, 11.5], "r²SCAN+rVV10": [0.75, 0.75, 9.4, 10.6, 11.4], "optB88-vdW": [0.83, 0.83, 8.5, 9.9, 10.8], "RPBE": [-0.14, 0.0, 13.0, 13.1, 13.1], "log10_prefactor": 17.2}, {"step": "Ti(C6H6)2* → Ti(cyclo[CCHCHCHCHCH])(C6H6)* + H*", "values": "as above"}, {"step": "Ti(C6H6)2* → Ti(C6H6)* + C6H6*", "rev-vdW-DF2": [-1.5, 1.1, 0.8, 2.9, 4.3], "r²SCAN+rVV10": [-1.56, 1.14, 0.5, 2.6, 4.1], "optB88-vdW": [-1.52, 1.06, 1.3, 3.3, 4.7], "RPBE": [-1.4, 1.28, -1.0, 1.3, 3.0], "bonds_at_the_saddle": "Ti–C 2.26 Å", "log10_prefactor": 12.6}], "Al(CH3CH(CH2)CH3)3*": [{"step": "Al(CH3CH(CH2)CH3)3* → Al(CH3CH(CH2)CH3)2* + CH3CH(CH2)CH3*", "values": "as above"}, {"step": "Al(CH3CH(CH2)CH3)3* → Al(CH3CH(CH2)CH3)3(g)", "rev-vdW-DF2": [1.12, 1.12, 8.4, 10.3, 11.6], "r²SCAN+rVV10": [1.29, 1.29, 6.6, 8.8, 10.3], "optB88-vdW": [1.18, 1.18, 7.7, 9.7, 11.1], "RPBE": [-0.53, 0.0, 13.0, 13.1, 13.1], "log10_prefactor": 20.1}], "C6H6*": [{"step": "C6H6* → C6H6(g)", "rev-vdW-DF2": [0.48, 0.48, 10.5, 11.2, 11.6], "r²SCAN+rVV10": [0.5, 0.5, 10.3, 11.0, 11.5], "optB88-vdW": [0.56, 0.56, 9.6, 10.5, 11.1], "RPBE": [-0.19, 0.0, 13.0, 13.1, 13.1], "log10_prefactor": 15.4}, {"step": "C6H6* → cyclo[CCHCHCHCHCH]* + H*", "rev-vdW-DF2": [0.2, 1.37, -0.4, 1.9, 3.4], "r²SCAN+rVV10": [0.19, 1.43, -1.0, 1.4, 3.0], "optB88-vdW": [0.23, 1.43, -1.0, 1.4, 3.0], "RPBE": [0.35, 1.4, -0.7, 1.6, 3.2], "bonds_at_the_saddle": "C–H 1.45 Å", "log10_prefactor": 13.9}, {"step": "C6H6* → CHCHCHCHCHCH*", "rev-vdW-DF2": [0.41, 1.31, -1.2, 0.8, 2.3], "r²SCAN+rVV10": [0.36, 1.33, -1.4, 0.6, 2.1], "optB88-vdW": [0.57, 1.53, -3.6, -1.2, 0.6], "RPBE": [1.31, 2.2, -10.8, -7.1, -4.4], "bonds_at_the_saddle": "C–C 1.99 Å", "log10_prefactor": 12.3}], "CH3CH(CH2)CH3*": [{"step": "CH3CH(CH2)CH3* → CH3CH(CH)CH3* + H*", "values": "as above"}, {"step": "CH3CH(CH2)CH3* → CH3C(CH2)CH3* + H*", "values": "as above"}]}, "the_precursor_alone": {"about": "One dose and purge of the precursor on the clean face at 400 °C, in rev-vdW-DF2's simulation.", "gases_given_off_less_taken_up_per_nm2": {"H2(g)": 2.2, "Ti(C6H6)2(g)": -0.38}, "left_on_each_nm2": {"C*": 4.4, "Ti*": 0.16, "C2*": 0.064}, "one_of_its_routes": "1/2 TiAl(s) + Ti(C6H6)2(g) → 1/2 Ti3Al(s) + 6 H2(g) + 12 C*", "steps": [{"step": "Ti(C6H6)2(g) → Ti(C6H6)2*", "values": "as above"}, {"step": "Ti(C6H6)2* → Ti(cyclo[CCHCHCHCHCH])(C6H6)* + H*", "values": "as above"}, {"step": "Ti(cyclo[CCHCHCHCHCH])(C6H6)* → Ti(C6H6)* + cyclo[CCHCHCHCHCH]*", "values": "as above"}, {"step": "Ti(C6H6)* → Ti(cyclo[CCHCHCHCHCH])* + H*", "values": "as above"}, {"step": "Ti(cyclo[CCHCHCHCHCH])* → Ti* + cyclo[CCHCHCHCHCH]*", "values": "as above"}, {"step": "cyclo[CCHCHCHCHCH]* → CHCHCHCHCHC*", "times": "2", "values": "as above"}, {"step": "CHCHCHCHCHC* → CHCHCHCHC* + CH*", "times": "2", "values": "as above"}, {"step": "CHCHCHCHC* → CCHCHCHC* + H*", "times": "2", "values": "as above"}, {"step": "CCHCHCHC* → CHCHC* + CHC*", "times": "2", "values": "as above"}, {"step": "CHCHC* → CHC* + CH*", "times": "2", "values": "as above"}, {"step": "CHC* → CH* + C*", "times": "4", "values": "as above"}, {"step": "CH* → C* + H*", "times": "8", "values": "as above"}, {"step": "2 H* → H2*", "times": "6", "rev-vdW-DF2": [1.09, 1.64, -3.6, -0.4, 1.8], "r²SCAN+rVV10": [1.23, 1.78, -5.1, -1.7, 0.7], "optB88-vdW": [1.04, 1.61, -3.3, -0.1, 2.0], "RPBE": [0.81, 1.47, -1.8, 1.0, 3.1], "bonds_at_the_saddle": "H–H 0.78 Å", "log10_prefactor": 14.0}, {"step": "H2* → H2(g)", "times": "6", "rev-vdW-DF2": [0.05, 0.05, 11.7, 11.6, 11.5], "r²SCAN+rVV10": [0.04, 0.04, 11.8, 11.7, 11.6], "optB88-vdW": [0.06, 0.06, 11.6, 11.5, 11.5], "RPBE": [0.0, 0.0, 12.2, 12.0, 11.9], "log10_prefactor": 12.0}, {"step": "Ti* → Ti(s)", "values": "as above"}, {"step": "3/2 TiAl(s) → 1/2 Ti3Al(s) + Al*", "times": "1/3", "reaction_energy_eV": {"rev-vdW-DF2": 0.91, "r²SCAN+rVV10": 1.05, "optB88-vdW": 0.88, "RPBE": 0.95}}, {"step": "3 Ti(s) + Al* → Ti3Al(s)", "times": "1/3", "reaction_energy_eV": {"rev-vdW-DF2": -1.37, "r²SCAN+rVV10": -1.55, "optB88-vdW": -1.34, "RPBE": -1.4}}]}, "by_thermodynamics": {"about": "Each reactant's most favourable overall reaction by itself or with the film, whatever its rate, among the calculated solids and this network's gases, by rev-vdW-DF2's free energy at 300 °C.", "Ti(C6H6)2": {"reaction": "34 TiAl(s) + Ti(C6H6)2(g) → 17 TiAl2(s) + 6 TiH2(s) + 12 TiC(s)", "electronic energy, and free energy at 200, 300 and 400 °C with each gas at 1 bar, in eV": {"rev-vdW-DF2": [-26.85, -25.67, -25.19, -24.73], "r²SCAN+rVV10": [-28.77, -27.59, -27.11, -26.65], "optB88-vdW": [-27.02, -25.85, -25.37, -24.91], "RPBE": [-19.79, -18.62, -18.14, -17.68]}, "agreement": "The functionals agree on the sign at 300 °C, where they differ by up to 8.97 eV, or 37% of its mean size."}, "Al(CH3CH(CH2)CH3)3": {"reaction": "52 TiAl(s) + Al(CH3CH(CH2)CH3)3(g) → 53/2 TiAl2(s) + 27/2 TiH2(s) + 12 TiC(s)", "electronic energy, and free energy at 200, 300 and 400 °C with each gas at 1 bar, in eV": {"rev-vdW-DF2": [-31.44, -30.11, -29.37, -28.67], "r²SCAN+rVV10": [-33.45, -32.12, -31.38, -30.69], "optB88-vdW": [-31.47, -30.13, -29.4, -28.7], "RPBE": [-21.59, -20.26, -19.53, -18.83]}, "agreement": "The functionals agree on the sign at 300 °C, where they differ by up to 11.85 eV, or 43% of its mean size."}}, "decomposition_in_the_gas": {"method": "Single points in Gaussian bases in our DFT code, on PBE0-D3(BJ) structures, for the single steps that a search with the learned potential OrbMol-v2 found likeliest. Saddles have transition-state theory's rates, and bonds that break without one a ceiling, from rejoining at every collision. The rates are for 10 Pa of the vapour in 100 Pa of N2, and are forward ones alone, so less is lost where the products rejoin. Surfaces, chains and routes of several steps aren't counted, and can be far faster. Against 5 measured rates of silanes' and aluminium alkyls' eliminations at high pressure, the rates were off by a mean factor of 18.1 in ωB97M-V, 19.8 in PBE0-D3(BJ) and 86.0 in r²SCAN-D4. As free-energy barriers, in ωB97M-V, 8 differences between them of over 0.2 eV (0.68 on average) were 29% off, and 100% had the right sign. So ωB97M-V missed our pass mark (tenfold, with differences under 50% off and 85% right in sign). No transition metal's rate was checked, nor the slowing at low pressure. These rates aren't in the simulation.", "Ti(C6H6)2": {"fastest_at_400_°C": "Ti(C6H6)2 → Ti(C6H6) + C6H6", "doubts": ["Some of these results are doubtful; see the notes after them."], "log10 of a ceiling on the calculated channels' forward rate per second at 200, 300 and 400 °C": {"ωB97M-V": [-10.7, -5.3, -1.5], "PBE0-D3(BJ)": [-13.1, -7.3, -3.2], "r²SCAN-D4": [-14.2, -8.2, -4.0], "ωB97M(2)": [-18.5, -11.7, -7.0], "CCSD(T)": [-18.9, -12.1, -7.3]}, "notes_on_the_results": {"doubts": ["The fastest channel, Ti(C6H6)2 → Ti(C6H6) + C6H6, needs a change of spin, so its real rate may be lower by many powers of ten.", "ωB97M-V's energy of Ti(C6H6)2 → Ti(C6H6) + C6H6 is 75 kJ/mol below CCSD(T)'s 360 (both electronic), so the main value is unsure.", "The energy of Ti(C6H6)2 → Ti(C6H6) + C6H6 by ωB97M(2) lies 39 kJ/mol outside the other functionals' 286 to 318 (all electronic). Either side may be wrong."]}}, "Al(CH3CH(CH2)CH3)3": {"fastest_at_400_°C": "Al(CH3CH(CH2)CH3)3 → AlH(CH3CH(CH2)CH3)2 + CH3C(CH2)CH3", "doubts": ["Some of these results are doubtful; see the notes after them."], "log10 of the calculated channels' forward rate per second at 200, 300 and 400 °C": {"ωB97M-V": [1.4, 3.6, 5.1], "PBE0-D3(BJ)": [2.2, 4.3, 5.7], "r²SCAN-D4": [3.6, 5.4, 6.4], "ωB97M(2)": [1.1, 3.3, 4.9], "CCSD(T)": [1.1, 3.3, 4.9]}, "notes_on_the_results": {"doubts": ["This molecule is one of the check's. At 140 °C and high pressure, ωB97M-V's rate for single molecules is 280 times too fast."]}}}}, "simulated_growth": {"about": "Simulated every 25 °C. Growth is the metal's atoms a nm² in the last cycle, and counts from 0.15. It's unlimited, as in chemical vapour deposition, if it's over 30 or if a dose of the precursor by itself still deposits over a quarter as much after 200 to 1,900 s of it, on the shared steps, which lack any traps or routes that this cycle's add. That deposit may then still be changing, by tenfold or more. What one reactant deposits otherwise is named at about that share, and etching is a net loss of the metal. Such rates assume an endless supply of gas. Self-limited growth needn't be saturated, since the cycle may clear the residues that stop a reactant by itself. A window is where growth is self-limited, the metal's share of the deposit is within 9 at.% of the film's, the precursor doesn't go on depositing with its residues, and no foreign solid is named. One is named only if it's favoured at the end of every dose (in unlimited growth, of the precursor's), among the elements and the incomplete set of compounds, nearly all binary, that were calculated. The face also has to hold over one atom a nm² of each of its foreign elements, even if only in whole ligands, so a solid may be favoured within a window too. Of several, the one that gains most for each of its atoms is named, though another may be more stable. Where the cycles swing, and no solid passes that test in all of them, one that passes it in over half of them is named. All four functionals put every checked deposition from a halide, a carbonyl or RuO4 too far uphill, by about half of its enthalpy's mean size, so a lack of growth, or etching, may be false even where they agree.", "doubt": "The precursor's carbon has no sink in the model's main runs, so any that stays shuts the face, and limits the growth by assumption. A lack of deposition by the precursor alone, or a window's upper end, is therefore no sign that it's stable. In the other limit, if its carbon can also become graphite with no barrier, which may be too easy, the precursor alone first goes on depositing at 325 °C in rev-vdW-DF2. Only bare C atoms and chains become graphite, so any other fragments can jam the face, and delay that by over 100 K. Near or below the simulated amounts of C*, DFT's layers rebuild the face or react, so their saturation is unsure, and a real face may go on reacting.", "rev-vdW-DF2": {"outcomes": {"50 to 425 °C": "no growth of TiAl, with solid TiC favoured", "450 °C": "no growth of TiAl, with solid C favoured", "475 to 500 °C": "no growth of TiAl, with solid C favoured; the co-reactant by itself, from the clean face, goes on depositing its own metal", "525 to 650 °C": "the cycles deposit an excess of the co-reactant's metal, with solid C favoured; the co-reactant by itself, from the clean face, goes on depositing its own metal"}, "°C": [100, 150, 200, 250, 300, 350, 400], "Ti in a cycle": [0, 0, 0, 0, 0, 0, 0], "Al in a cycle": [0, 0, 0.006, 0.044, 0, 0, 0], "Ti from the precursor alone, with no sink for its carbon": [0, 0, 0, 0, 0.018, 0, 0], "Ti from the precursor alone, if its residues can form solids, and its carbon graphite, with no barrier": [0, 0, 0, 0, 0.044, 0.49, 1.8], "still_changing_in_the_last_cycle": "275 and 400 to 450 °C", "where_the_layer_swings_from_cycle_to_cycle_so_that_the_last_ones'_mean_is_given": "475 °C", "C left in broken ligands by its first dose": [5.4, 5.2, 5.1, 4.8, 3.8, 3.9, 4.5], "at_400_°C_where_the_cycles_give_no_growth": {"left_on_each_nm2": {"C*": 5.2, "Al(CH3CH(CH2)CH3)*": 3.2, "CCHCHC*": 1.6, "CCHCHCHC*": 1.2}, "most_limiting_step": "None was confirmed. Making CHCHC* + CHC* → CCHCHCHC* ten times faster both ways raises the growth a few cycles later from 4.4e-06 to 8.8e-06, the most of 21 tried that pile up no residue, but that gain fades. Over the last 20 of 200 more cycles the mean growth is 4.1e-07 with that haste, and 1.8e-08 without. No other step was followed so long."}}, "r²SCAN+rVV10": {"outcomes": {"50 to 475 °C": "no growth of TiAl, with solid TiC favoured", "500 °C": "no growth of TiAl, with solid C favoured", "525 to 550 °C": "no growth of TiAl, with solid C favoured; the co-reactant by itself, from the clean face, goes on depositing its own metal", "575 to 650 °C": "the cycles deposit an excess of the co-reactant's metal, with solid C favoured; the co-reactant by itself, from the clean face, goes on depositing its own metal"}, "°C": [100, 150, 200, 250, 300, 350, 400], "Ti in a cycle": [0, 0, 0, 0, 0, 0, 0], "Al in a cycle": [0, 0, 0, 0, 0.02, 0, 0], "Ti from the precursor alone, with no sink for its carbon": [0, 0, 0, 0, 0, 0.02, 0], "Ti from the precursor alone, if its residues can form solids, and its carbon graphite, with no barrier": [0, 0, 0, 0, 0], "still_changing_in_the_last_cycle": "450 °C", "where_the_layer_swings_from_cycle_to_cycle_so_that_the_last_ones'_mean_is_given": "475 to 500 °C", "C left in broken ligands by its first dose": [5.6, 5.4, 5.1, 4.9], "at_400_°C_where_the_cycles_give_no_growth": {"left_on_each_nm2": {"C*": 6.1, "Al(CH3CH(CH2)CH3)*": 3.3, "CCHCHC*": 1.7, "CCHCHCHC*": 0.71}, "most_limiting_step": "C2H2* → C2H2(g), in the dose and purge of Al(CH3CH(CH2)CH3)3. Its barrier on the bare face is 2.85 eV. Made ten times faster both ways, it raises the growth a few cycles later from 1.1e-07 to 1.2e-06, the most of 20 tried that pile up no residue. Over the last 20 of 200 more cycles the mean growth is 1.2e-06 with that haste, and 2.5e-07 without."}}, "optB88-vdW": {"outcomes": {"50 to 425 °C": "no growth of TiAl, with solid TiC favoured", "450 °C": "no growth of TiAl, with solid C favoured", "475 to 500 °C": "no growth of TiAl, with solid C favoured; the co-reactant by itself, from the clean face, goes on depositing its own metal", "525 to 650 °C": "the cycles deposit an excess of the co-reactant's metal, with solid C favoured; the co-reactant by itself, from the clean face, goes on depositing its own metal"}, "°C": [100, 150, 200, 250, 300, 350, 400], "Ti in a cycle": [0, 0, 0, 0, 0, 0, 0], "Al in a cycle": [0, 0, 0.012, 0.02, 0, 0, 0.025], "Ti from the precursor alone, with no sink for its carbon": [0, 0, 0, 0, 0.016, 0, 0], "Ti from the precursor alone, if its residues can form solids, and its carbon graphite, with no barrier": [0, 0, 0, 0, 0.07, 0.81, 2.8], "still_changing_in_the_last_cycle": "275 and 375 to 400 °C", "C left in broken ligands by its first dose": [7.8, 8.7, 8.5, 7.6, 6.7, 7.4, 9.7], "at_400_°C_where_the_cycles_give_no_growth": {"left_on_each_nm2": {"C*": 11, "Al*": 7.2, "Al(CH3CH(CH2)CH3)*": 3.2, "CCHCHCHC*": 0.16}}}, "RPBE": {"outcomes": {"50 to 650 °C": "no growth of TiAl"}, "°C": [100, 150, 200, 250, 300, 350, 400], "Ti in a cycle": [0, 0, 0, 0, 0, 0, 0], "Al in a cycle": [0, 0, 0, 0, 0, 0, 0], "Ti from the precursor alone, with no sink for its carbon": [0, 0, 0, 0, 0, 0, 0], "Ti from the precursor alone, if its residues can form solids, and its carbon graphite, with no barrier": [0, 0, 0, 0, 0, 0, 0], "C left in broken ligands by its first dose": [0, 0, 0, 0, 0, 0, 0], "at_400_°C_where_the_cycles_give_no_growth": {"left_on_each_nm2": {"Ti*": 0.12}, "most_limiting_step": "Al(CH3CH(CH2)CH3)3* → Al(CH3CH(CH2)CH3)2* + CH3CH(CH2)CH3*, in the dose and purge of Al(CH3CH(CH2)CH3)3. Its barrier on the bare face is 0.07 eV. Made ten times faster both ways, it raises the growth a few cycles later from 1.2e-05 to 3.8e-05, the most of 17 tried that pile up no residue. Over the last 20 of 200 more cycles the mean growth is 3.6e-05 with that haste, and 1.2e-05 without."}}, "rev-vdW-DF2, if every adsorbate crowds every other": {"50 to 650 °C": "no growth of TiAl, with solid TiC favoured"}}, "one_simulated_cycle": {"about": "Cycle 100 of rev-vdW-DF2's simulation at 400 °C, on each nm². Only the largest amounts are given.", "doses": [{"dose": "Ti(C6H6)2", "gases_given_off_less_taken_up": {}, "left_after_its_purge": {"C*": 5.2, "Al(CH3CH(CH2)CH3)*": 3.2, "CCHCHC*": 1.6, "CCHCHCHC*": 1.2, "Al*": 0.34}, "change_in_solids": {}}, {"dose": "Al(CH3CH(CH2)CH3)3", "gases_given_off_less_taken_up": {"C2H2(g)": 0.0091}, "left_after_its_purge": {"C*": 5.2, "Al(CH3CH(CH2)CH3)*": 3.2, "CCHCHC*": 1.6, "CCHCHCHC*": 1.2, "Al*": 0.34}, "change_in_solids": {}}]}, "simulated_window_up_to_400_°C": {"rev-vdW-DF2": "none", "r²SCAN+rVV10": "none", "optB88-vdW": "none", "RPBE": "none", "agreement": "No functional has one.", "rev-vdW-DF2, if every adsorbate crowds every other": "none"}}